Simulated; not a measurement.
{"formula": "Er3CuSnS7", "space_group": "P6_3", "property": "second-order optical susceptibility", "method": {"name": "r²SCAN perturbation theory to third order, for the electrons at low frequency with the ions held", "program": "Our DFT code for the response for the crystal's structure, with our own scripts for the figures over directions", "known_error": "In our tests on 17 crystals with gaps over 1.5 eV in r²SCAN, a main entry was typically 15% from the one measured with infrared light and at worst 3 times it, in NaNO₂, and small entries were far rougher."}, "notes": ["The response has local fields but no excitons, and keeps r²SCAN's own gap, which is about 1.9 eV on its k-mesh, though a mesh can miss the band edges.", "d is half of χ⁽²⁾, in Voigt's notation with x along a and z along c. Symmetry, and Kleinman's at low frequency, gives the entries that aren't listed, and all change sign in the inverted crystal.", "A powder's d is Kurtz and Perry's root mean square over orientations, which ignores phase matching. The largest d is a size, without its sign.", "Copper's filled 3d levels lie too high in r²SCAN, which often makes the gap far too narrow, so the electrons' response may be several times too large.", "Where a cation has a lone pair, as Pb, Bi and Sn can, r²SCAN can greatly overstate the polar distortion, as it did in PbTiO₃ and Sn₂P₂S₆.", "The tests that give the known error had no compound of Er.", "The values leave out spin–orbit coupling.", "The remaining notes are on the crystal's structure and ground state.", "Er is calculated as trivalent, with its 4f electrons held in the core, so their moment and levels are left out. Its PAW file is pslibrary's, regenerated with an added f projector that was set by agreement with VASP.", "r²SCAN puts Cu's and Ag's filled d levels too high, so such a compound's gap is typically 0.6 to 1.1 eV too narrow, and can close.", "The ground state's values with spin–orbit coupling are our DFT code's without it, plus the changes that VASP finds in r²SCAN, since our DFT code can't add it with our PAW files that hold 4f electrons in the core."], "values": {"powder_d_pm_per_V": 4.69, "largest_d_with_pump_and_harmonic_polarised_alike_pm_per_V": 5.7, "light_polarised_for_that_d": "at θ = 40° from z, at any φ", "d_pm_per_V": {"d33": -4.77, "d31": -3.74}, "refractive_indices_for_light_polarised": {"across c": 2.692, "along c": 2.684}, "miller_ratio_pm_per_V": 0.019}, "structure": {"cell": {"a": 9.634, "c": 6.234}, "sites": [["Er", "6c", 0.1553, 0.3604, 0], ["Cu", "2a", 0, 0, 0.1217], ["Sn", "2b", "1/3", "2/3", 0.4358], ["S", "2b", "1/3", "2/3", 0.8182], ["S", "6c", 0.0817, 0.5592, 0.2521], ["S", "6c", 0.1191, 0.2628, 0.5859]], "relaxed_in": "r²SCAN", "starting_structure": "a calculated one from the Materials Project"}, "ground_state": {"method": "r²SCAN", "program": "our DFT code", "energy_above_hull_meV_per_atom": 31, "magnetic_order_without_4f_moments": "none"}, "notes_on_the_results": {"notes": ["Miller's ratio is the powder's d over the cube of the mean linear susceptibility. The run bounds its own numerical error at 0.01 pm/V in an entry of d, which leaves out the errors of the cutoff and the PAW data.", "The structure was relaxed with older ones, and in this build has forces of up to 0.05 eV/Å. That build's file for Er also holds the 4f electrons in the core. It would give a slightly different structure, which could change the smaller entries, but all the values are for the printed structure."]}, "run_times": {"this_property": ["Our DFT code, r²SCAN DFPT Raman tensors and χ⁽²⁾ with their ground state (24 atoms, 36 k-points, further k-points of its own for the field's response): 8.2 min on 16 vCPUs (Intel Xeon)."]}}